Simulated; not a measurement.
{"formula": "NaInSnBr4", "space_group": "P2_1/m", "property": "electric field gradients and quadrupole couplings", "method": {"name": "r²SCAN+rVV10", "program": "dft", "known_error": "In our tests on 74 crystals, 83 quadrupole couplings of various elements lay typically 10% from the measured ones, and within 25% four times in five, though small ones can be far off."}, "notes": ["The gradients are for atoms at rest. Vzz is the tensor's principal value of largest size. A coupling is the size of eQVzz/h, for the isotope's tabulated quadrupole moment Q (Stone, IAEA, INDC(NDS)-0833, 2021). A site's number counts its element's sites in the structure's order.", "Spin–orbit coupling is left out, which can move the gradients at and beside In and Sn. In our tests it moved some heavy elements' by next to nothing, and Bi's in Bi₂Se₃ by over half.", "The remaining notes are on the crystal's structure and ground state.", "The gap of a halide in r²SCAN+rVV10 is typically 25 to 35% too narrow, by our tests."], "caution": "Some of these results are doubtful; see the notes after them.", "structure": {"cell": {"a": 7.348, "b": 7.138, "c": 9.273, "beta": 110.46}, "sites": [["Na", "2e", 0.2291, 0.25, 0.1804], ["In", "2e", 0.7348, 0.25, 0.5694], ["Sn", "2e", 0.7227, 0.25, 0.1138], ["Br", "2e", 1.0421, 0.25, 0.3968], ["Br", "2e", 1.032, 0.25, 0.869], ["Br", "4f", 0.5333, -0.008, 0.2241]], "relaxed_in": "r²SCAN+rVV10", "starting_structure": "a calculated one from the Alexandria database"}, "values": {"sites": {"Na": {"Vzz_1e21_V_per_m2": 0.54, "asymmetry": 0.53, "isotope": "23Na", "quadrupole_coupling_size_MHz": 1.36, "highest_NQR_line_MHz": 0.714}, "In": {"Vzz_1e21_V_per_m2": -10.2, "asymmetry": 0.55, "isotope": "115In", "quadrupole_coupling_size_MHz": 190, "highest_NQR_line_MHz": 30.8}, "Sn": {"Vzz_1e21_V_per_m2": -11.9, "asymmetry": 0.19}, "Br1": {"Vzz_1e21_V_per_m2": 13.8, "asymmetry": 0.99, "isotope": "79Br", "quadrupole_coupling_size_MHz": 103, "highest_NQR_line_MHz": 59.4}, "Br2": {"Vzz_1e21_V_per_m2": 10.6, "asymmetry": 0.61, "Vzz_axis": "along its bonds to In and Na", "isotope": "79Br", "quadrupole_coupling_size_MHz": 79.2, "highest_NQR_line_MHz": 42.0}, "Br3": {"Vzz_1e21_V_per_m2": 22.6, "asymmetry": 0.32, "Vzz_axis": "towards a neighbouring Sn", "isotope": "79Br", "quadrupole_coupling_size_MHz": 168, "highest_NQR_line_MHz": 85.6}}}, "ground_state": {"method": "r²SCAN+rVV10", "program": "dft", "energy_above_hull_meV_per_atom": 115, "magnetic_order": "none"}, "notes_on_the_results": {"notes": ["By Löwdin's projections, Br1's p orbital along the axis of Vzz holds 1.70 electrons, and the two across it 1.86 each on average; Br2's p orbital along the axis of Vzz holds 1.76 electrons, and the two across it 1.90 each on average; Br3's p orbital along the axis of Vzz holds 1.64 electrons, and the two across it 1.88 each on average. These counts move charge from anions to cations, so they compare only between sites with like neighbours, and to about 0.03 electron. In our tests such counts followed large changes of a gradient, but not always those of about 10%.", "Where the asymmetry is near 1, Vzz's sign and axis say little.", "The remaining notes are on the crystal's structure and ground state.", "The crystal's relaxation moved far from the starting structure."]}, "run_times": {"this_property": ["r²SCAN+rVV10 single point with electric field gradients (14 atoms, 100 k-points): 12 s on 16 vCPUs (Intel Xeon).", "r²SCAN+rVV10 single point (14 atoms, 100 k-points): 14 s on 16 vCPUs (Intel Xeon).", "Together these used 6.9 vCPU-minutes."]}}